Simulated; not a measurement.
{"formula": "Ba3GaS4Br", "space_group": "Pnma", "property": "lattice thermal conductivity", "of": {"temperature_K": 600}, "method": {"name": "the phonons' Boltzmann equation with three-phonon, four-phonon and isotope scattering, and wave-like tunnelling between branches, on forces from r²SCAN+rVV10", "program": "The DFT code, phono3py 4.13 and FourPhonon 1.3, with our own scripts for the force constants", "known_error": "In our tests near 300 K, some in PBEsol, crystals that were too anharmonic for this method or had imaginary modes came out at 0.3 to 4 times the measured value."}, "notes": ["An element's sites are numbered in the order in which the structure lists them.", "Wavevectors q are in the reciprocal axes of the conventional cell.", "The remaining notes are on the crystal's structure and ground state.", "The gap in r²SCAN+rVV10 is typically 20 to 30% too narrow, by our tests."], "caution": "Some of these results are doubtful; see the notes after them.", "structure": {"cell": {"a": 12.38, "b": 9.638, "c": 8.455}, "sites": [["Ba", "4c", 0.0244, 0.25, 0.0845], ["Ba", "8d", 0.164, 0.0198, 0.5864], ["Ga", "4c", 0.3936, 0.25, 0.8093], ["S", "4c", 0.2136, 0.25, 0.8593], ["S", "4c", 0.4925, 0.25, 0.0355], ["S", "8d", 0.0724, 0.549, 0.1869], ["Br", "4c", 0.267, 0.25, 0.3293]], "relaxed_in": "r²SCAN+rVV10", "starting_structure": "a measured one from the Crystallography Open Database"}, "values": {"conductivity_W_per_m_K": null}, "ground_state": {"method": "r²SCAN+rVV10", "program": "dft", "energy_above_hull_meV_per_atom": 0, "magnetic_order": "none"}, "notes_on_the_results": {"notes": ["The conductivity isn't settled, since at 600 K the calculated widths of its phonons are on average 9.0% of their frequencies, and we trust this perturbation theory only up to 8%. The fitted force constants give no imaginary phonon.", "The solution itself came to 0.49 W/(m K), as a mean over directions. That and the figures below may be far off, and count as no values. In our tests, crystals that were too anharmonic mostly came out at 0.4 to 0.9 times their measured conductivities, but CuI at 4 times. The force constants were fitted to the forces in 40 randomly displaced supercells, with Born charges found by perturbation theory with r²SCAN.", "By direction, the solution came to 0.46 W/(m K) along a, 0.56 along b and 0.46 along c.", "The heat capacity is 1.45 MJ/(m³ K). In displacements as large as classical thermal motion's, the cubic forces are 28% of the harmonic ones. The strongest bonds set that figure, which says little of a loosely held atom. Over all the modes, most of which carry little heat, the phonons' widths are on average 9.0% of their frequencies. Four-phonon collisions make 19% of the scattering of those that carry the heat.", "Half of the heat is carried by phonons below 30 cm⁻¹, and nine tenths below 91, in a spectrum that reaches 407 and whose widest gap runs from 226 to 342. Half is carried by free paths of over 7.6 nm, in modes that hold 0.47% of the heat capacity. Half is carried by phonons that are faster than 2.0 km/s, and half by those that live longer than 3.4 ps. These medians follow whichever modes still carry the heat, so more scattering can raise them.", "By frequency, in steps of 20 cm⁻¹ from zero, the shares of the heat are 13, 58, 12, 5, 3, 2, 1, 1 and 0%, with 5% above 180. By branch, counted from the lowest at each wavevector, the first 6 carry 26, 22, 27, 2, 2 and 1%, and the other 102 together 21%.", "These are the 8 modes with the largest shares of the heat on this mesh of 125 wavevectors, each with its number of equivalent wavevectors, its frequency, speed and lifetime, and their joint share: branch 3 at q = (0, 1/5, 0), ×2, 30 cm⁻¹, 4.1 km/s, 7.5 ps, 6.2%; branch 3 at q = (0, 0, 1/5), ×2, 29 cm⁻¹, 3.5 km/s, 7.1 ps, 4.8%; branch 3 at q = (1/5, 0, 0), ×2, 21 cm⁻¹, 3.8 km/s, 9.1 ps, 4.5%; branch 3 at q = (1/5, 1/5, 0), ×4, 35 cm⁻¹, 3.8 km/s, 3.2 ps, 3.5%; branch 3 at q = (1/5, 0, 1/5), ×4, 36 cm⁻¹, 3.4 km/s, 3.5 ps, 3.4%; branch 1 at q = (1/5, 1/5, 1/5), ×8, 23 cm⁻¹, 1.8 km/s, 5.4 ps, 2.8%; branch 2 at q = (1/5, 0, 0), ×2, 12 cm⁻¹, 2.2 km/s, 17 ps, 2.7%; branch 1 at q = (0, 1/5, 1/5), ×4, 21 cm⁻¹, 1.9 km/s, 8.3 ps, 2.5%. The modes nearest Γ also stand for the longer waves that the mesh misses, so their shares, and those of the lowest frequencies, depend on the mesh. The four-phonon rates are sampled at random, so the lifetime and share of a mode that is scattered mostly that way can be far off.", "It would be 15% higher without four-phonon scattering, the same with one isotope of each element, and the same by relaxation times. Tunnelling between modes gives 47% of it, or 0.23 W/(m K), which is left out of the shares of the heat above. Our own correction for the longest sound waves, which phono3py's mesh samples poorly, gives 10% of the conductivity. In grains of 100 nm, whose walls scatter every phonon, it is 0.46 W/(m K), or 94% as much. That includes 0.23 W/(m K) of tunnelling, which was calculated again with the walls' scattering added to the modes' widths. Of the heat in those grains, tunnelling aside, half is carried below 33 cm⁻¹ and nine tenths below 103, and the lowest three branches carry 71%. With tunnelling, the conductivity within such a grain is 0.43 W/(m K) along a, 0.52 along b and 0.43 along c. Tunnelling isn't calculated again for the mean values without four-phonon scattering and with one isotope of each element, but is held at 0.23 W/(m K).", "By the fitted force constants, the lowest optical mode at Γ is 41 cm⁻¹, with 75% of its kinetic energy on Ba (74% on Ba2) and 23% on S (12% on S1); and the lowest mode of the waves that double the cell, at q = (1/2, 0, 0), is 28 cm⁻¹, moving the atoms mostly along b, with 62% of its kinetic energy on Ba (43% on Ba2 and 19% on Ba1), 19% on S and 10% on Br. Under 40 cm⁻¹ the fit can be off by tens of cm⁻¹, and can hide a weak instability. A mode can be low because its atoms are heavy, so these shares needn't show which atom is held most loosely.", "At 600 K its phonons are strongly damped. Heat then also shifts their frequencies, which is left out, and can change the value by a third or more.", "A separate calculation of its harmonic spectrum, by frozen waves, found no imaginary mode at its own wavevectors."]}, "run_times": {"this_property": ["Drawing of randomly displaced supercells: 2 s on 4 vCPUs (AMD EPYC).", "r²SCAN+rVV10 single point, 44 runs: from 10 s (108 atoms, 1 k-point) to 57 s (180 atoms, 2 k-points) on 16 vCPUs, summing to 18 min.", "r²SCAN DFPT permittivity and Born charges with their ground state (36 atoms, 12 k-points, further k-points of its own for the field's response): 47 s on 16 vCPUs (AMD EPYC).", "phono3py and FourPhonon, phonon Boltzmann transport with three-phonon scattering and randomly sampled four-phonon processes, after a fit of force constants to given forces (36 atoms, 125 three-phonon q-points): 5.0 min on 16 vCPUs (Intel Xeon).", "Together these used 6.5 vCPU-hours."]}}